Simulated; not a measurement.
{"what": "The least recoil energy that knocks HF off a surface, as in sputtering and in the ion step of plasma atomic layer etching", "surface": "α-cristobalite SiO₂(101) with 4.9 F per nm², then modified (added HF: 8 in the cell, or 4.9 per nm²)", "kick": "It's given to the group HF, led by its F, along the outward normal. All its atoms get the same velocity, whereas a real collision usually hits one. Of a recoil of the F alone, only 95% would be the motion of the group as a whole, so its threshold could be quite different.", "series": "Other records change the material, its ending, the modifier, its coverage, the kicked atoms or the angle.", "method": "Born–Oppenheimer molecular dynamics in plane-wave PAW DFT, with r²SCAN in VASP, a cutoff of 400 eV and no dipole correction. It has Γ alone, Gaussian smearing of 0.08 eV, whose free energy it follows, and the PAW files F, H, O and Si.", "search": "The kicked atoms are given one common velocity, and the rest start still, at 0 K. Velocity Verlet moves them on VASP's forces, with no thermostat and a time step that keeps each move under about 0.1 Å. As bonds stretch, the electrons are solved again from spin-polarised starts, and a lower state is taken. A trial near the threshold then goes back to about where that state became the lower. The energy that it still gains is added to the outward motion of the kicked atoms and their ligands. A trial ends once the leading atom has turned back, or has come clear, with whatever it carries, by 2.5 Å more than the covalent radii's sum and at least 4 Å, or by 0.8 Å less once it's over the whole slab and pulled by under 0.2 eV/Å. One that does neither in 1.6 ps or 700 steps, or that nears the slab's next image, counts as not leaving. One that is clear counts as leaving if it has energy to spare. That is its kinetic energy along the normal, less the binding that remains and the numerical drift of the total energy, of which a hot molecule, or one with atoms that weren't kicked, is charged only its rise's share. The binding comes from the slab and the fragment calculated apart, each neutral and as it stands. Kicks are tried until one that takes it off and one that doesn't lie within 6%. That assumes that a stronger kick never does less, which can fail where the atom runs into others or can take them with it. Where that seemed likely, a weaker kick was tried too.", "limits": "This is one site and one direction, and counts only the first flight. What leaves is taken to be neutral, and the electrons stay in their lowest state that was found. Their total spin is free to change, which a real flight may be too quick for, and would then cost more. There are no vibrations, which would spread the threshold, and no spin–orbit coupling, which would lower it for a heavy open-shell atom. It isn't the ion energy at which sputtering begins, since an ion passes on only part of its energy, and that has to be turned outwards.", "check_against_measurements": "Three thresholds in r²SCAN were checked against electron-beam damage. A threshold's largest part is the energy to free an atom, which was checked by 24 elements' cohesive energies, without zero-point or spin–orbit terms. In r²SCAN those are a mean of 0.36 eV (6%) off, and the differences between elements 0.51 eV (25%), of which 94% have the right sign. The three thresholds meet the marks that were set beforehand, and those differences miss theirs, of 20%. Neither check has a surface of this sort, so it's unchecked.", "slab": "F₁₆H₁₆O₅₆Si₃₂, over 163 Å². The slab was cut from the bulk crystal, with two sheets of tetrahedra. Its lowest layers are held at the bulk's places, and their cut bonds are capped with H. Its top was annealed with the learned potential PET-MAD-S 1.6, and r²SCAN+rVV10 then chose among several forms. The modified layer is the lowest, in r²SCAN+rVV10 in our DFT code, of those that learned potentials proposed after 17,589 trial structures. A plasma leaves a layer that is less ordered, and often thicker. Its lattice is r²SCAN+rVV10's, from our DFT code. Its free atoms were relaxed in r²SCAN in VASP, to a largest force of 0.03 eV/Å.", "threshold_in_r²SCAN": {"eV": 1.09, "between_eV": [1.048, 1.106], "found": "where the spare energy vanishes, by interpolation", "the_F_leaves_just_above_it_as": "HF", "ratio_to_the_frozen_removal_energy": 0.99}, "the_kicked_atoms": {"about": "In r²SCAN, before the kick. Bonds are judged by distance, up to 1.25 times the covalent radii's sum, but none is counted between a compound's cations, and only one for an H on a non-metal. Bader's charges scatter by about 0.1 e between like atoms.", "kicked_mass_Da": 20.0, "depth_of_the_F_under_the_highest_atom_Å": 1.21, "bonds_to_the_rest_Å": "none", "bonds_within_the_group_Å": {"F–H": [0.99]}, "nearest_contact": "H–O, at 1.46 Å. With no bond by that rule, it may still be held by its charge or by hydrogen bonds.", "Bader_charges_e": {"the_kicked_F": -0.85, "the_whole_group": -0.06}, "the_slab's_gap_on_these_k_points_eV": 7.11}, "frozen_removal_energy": {"about": "The energy to take the kicked atoms far away with every atom frozen, theirs and the slab's, as single points on the r²SCAN structure. The slab and the free atoms are each neutral, and each the lowest that a few starting spins led to. The other methods start from r²SCAN's electronic states, and only rVV10 has long-range dispersion. Nothing relaxes, so it's more than a desorption energy.", "eV": {"r²SCAN": 1.1, "r²SCAN+rVV10": 1.2, "PBEsol": 1.08, "RPBE": 0.65, "HSE06": 0.97}, "the_methods": "agree that it costs energy", "spread_eV": 0.55, "spread_%_of_r²SCAN's": 50.0, "moments_in_r²SCAN_μB": {"free HF": 0, "the slab that is left": 0.0}}, "trials_in_r²SCAN": [{"kick_eV": 1.048, "outcome": "HF comes clear, but would fall back", "after_fs": 174, "steps_calculated": 116, "highest_rise_of_the_group's_centre_Å": 3.56, "spare_eV": -0.05, "drift_of_the_total_energy_%_of_the_kick": 5.0}, {"kick_eV": 1.106, "outcome": "HF leaves", "after_fs": 160, "steps_calculated": 107, "highest_rise_of_the_group's_centre_Å": 3.58, "spare_eV": 0.02, "drift_of_the_total_energy_%_of_the_kick": 4.7}, {"kick_eV": 1.843, "outcome": "HF leaves", "after_fs": 96, "steps_calculated": 64, "highest_rise_of_the_group's_centre_Å": 3.47, "kinetic_energy_along_the_normal_eV": 0.97, "spare_eV": 0.81, "drift_of_the_total_energy_%_of_the_kick": 2.8}], "the_slowest_flight_that_left": {"about": "In r²SCAN, after the kick of 1.106 eV. The rise, the kinetic energy and the pull are along the normal, for the centre of mass of the kicked atoms with any ligands that hung on them, less any that have broken away. Their moment is that within the PAW spheres, which hold only part of it.", "columns": ["fs", "rise_Å", "kinetic_energy_eV", "the_cell's_potential_energy_eV", "pull_back_eV_per_Å", "moment_μB"], "rows": [[16.3, 0.53, 1.03, 0.04, 0.16, 0.0], [32.8, 1.04, 0.95, 0.14, 0.24, 0.0], [49.3, 1.52, 0.79, 0.29, 0.39, 0.0], [68.8, 2.01, 0.57, 0.47, 0.39, 0.0], [92.8, 2.53, 0.39, 0.63, 0.29, 0.0], [119.8, 3.0, 0.27, 0.74, 0.2, 0.0], [154.3, 3.5, 0.19, 0.82, 0.07, 0.0]], "hardest_pull_eV_per_Å": 0.46, "at_a_rise_of_Å": 1.6, "as_HF_comes_clear": {"angle_from_the_normal_deg": 33, "kinetic_energy_of_its_sideways_motion_eV": 0.08, "kinetic_energy_of_its_rotation_and_vibration_eV": 0.0, "kinetic_energy_of_the_slab_eV": 0.08, "largest_move_of_an_atom_of_the_slab_Å": 0.67}}, "tests_of_the_method": {"The frozen removal energy in r²SCAN on a shifted 2×2 mesh": {"eV": 1.1, "difference_eV": 0.0, "difference_%": 0.3}}, "structure": {"about": "In Å, with atoms counted from 0.", "cell": [[12.857, 0.0, 0.0], [-2.052, 12.692, 0.0], [0.0, 0.0, 23.7]], "symbols": ["O", "O", "O", "O", "Si", "Si", "Si", "Si", "O", "O", "O", "O", "Si", "Si", "Si", "Si", "O", "O", "O", "O", "O", "O", "O", "O", "Si", "Si", "Si", "Si", "O", "O", "O", "O", "H", "H", "H", "H", "H", "H", "H", "H", "Si", "O", "O", "O", "O", "Si", "O", "Si", "O", "O", "Si", "O", "Si", "O", "F", "F", "H", "F", "Si", "O", "O", "O", "O", "Si", "O", "Si", "O", "O", "Si", "O", "Si", "O", "F", "H", "F", "F", "Si", "O", "O", "O", "O", "Si", "O", "Si", "O", "O", "Si", "O", "Si", "O", "F", "F", "H", "F", "F", "Si", "O", "O", "O", "O", "Si", "O", "Si", "O", "O", "Si", "O", "Si", "O", "F", "F", "H", "H", "H", "F", "H", "F", "F", "F", "H"], "positions": [[7.535, 10.621, 3.332], [5.86, 1.102, 3.332], [11.262, 7.448, 3.332], [2.133, 4.275, 3.332], [8.264, 12.061, 3.355], [6.589, 2.542, 3.355], [-0.866, 8.888, 3.355], [2.862, 5.715, 3.355], [9.266, 0.518, 3.774], [5.539, 3.691, 3.774], [10.942, 10.037, 3.774], [1.812, 6.864, 3.774], [3.929, 9.813, 3.843], [2.254, 0.294, 3.843], [7.656, 6.64, 3.843], [11.383, 3.467, 3.843], [5.402, 9.162, 3.898], [1.675, 12.335, 3.898], [9.129, 5.989, 3.898], [0.0, 2.816, 3.898], [4.058, 11.358, 4.29], [2.383, 1.84, 4.29], [7.785, 8.186, 4.29], [11.512, 5.013, 4.29], [6.907, 9.536, 4.345], [5.232, 0.017, 4.345], [10.634, 6.363, 4.345], [1.505, 3.19, 4.345], [9.48, 12.096, 4.414], [7.806, 2.577, 4.414], [0.351, 8.923, 4.414], [4.078, 5.75, 4.414], [8.755, 12.333, 2.0], [7.08, 2.814, 2.0], [-0.375, 9.16, 2.0], [3.353, 5.987, 2.0], [3.405, 9.703, 2.474], [1.73, 0.184, 2.474], [7.132, 6.53, 2.474], [10.859, 3.357, 2.474], [9.1, 1.72, 4.857], [2.951, 9.021, 4.863], [6.992, 10.105, 5.852], [8.903, 1.191, 6.375], [5.892, 8.727, 7.792], [7.208, 9.517, 7.335], [7.595, 10.73, 8.298], [9.604, 1.366, 7.82], [11.143, 0.873, 7.72], [2.181, 9.237, 8.326], [5.107, 7.476, 8.413], [9.68, 7.895, 10.389], [7.198, 11.698, 9.514], [8.85, 0.457, 8.93], [4.79, 7.789, 9.928], [8.484, 11.857, 10.425], [6.124, 10.205, 10.725], [8.419, 8.489, 7.329], [7.426, -7.796, 4.852], [1.272, -0.498, 4.866], [5.317, 0.588, 5.854], [7.214, -8.311, 6.37], [4.13, -0.888, 7.654], [5.433, -0.01, 7.35], [5.635, 1.215, 8.357], [7.959, -8.107, 7.791], [9.482, -8.624, 7.644], [0.514, -0.349, 8.291], [3.381, -2.096, 8.392], [8.023, -1.578, 10.409], [5.196, 2.229, 9.503], [7.198, -8.97, 8.921], [3.009, -1.699, 9.871], [6.525, -1.209, 10.24], [5.601, -0.987, 10.077], [6.717, -0.944, 7.409], [-0.033, -1.455, 4.854], [-6.177, 5.849, 4.863], [-2.133, 6.911, 5.862], [-0.274, -2.004, 6.357], [-3.228, 5.501, 7.793], [-1.912, 6.291, 7.332], [-1.51, 7.476, 8.319], [0.472, -1.882, 7.786], [1.994, -2.382, 7.61], [-6.894, 6.126, 8.263], [-4.036, 4.273, 8.426], [0.554, 4.866, 10.498], [-1.917, 8.461, 9.517], [-0.26, -2.792, 8.91], [-4.356, 4.589, 9.942], [-0.658, 8.603, 10.46], [-0.833, 5.313, 10.523], [-1.785, 5.579, 10.475], [-0.713, 5.248, 7.307], [3.698, -4.624, 4.856], [-2.45, 2.675, 4.865], [1.588, 3.759, 5.859], [3.487, -5.153, 6.37], [0.535, 2.239, 7.735], [1.803, 3.132, 7.324], [2.105, 4.271, 8.395], [4.227, -4.977, 7.799], [5.767, -5.442, 7.636], [-3.214, 2.901, 8.31], [-0.276, 1.034, 8.402], [1.299, 2.69, 11.683], [1.779, 5.343, 9.549], [3.506, -5.92, 8.899], [-0.446, 1.387, 9.947], [3.084, 5.421, 10.443], [2.208, 2.445, 11.456], [0.774, 4.033, 11.034], [0.739, 1.976, 11.343], [3.063, 2.166, 7.297], [9.823, 6.983, 10.708], [6.218, 2.161, 10.696], [3.763, 1.895, 10.101], [7.377, 8.774, 10.442], [8.294, 8.432, 10.465]], "held_atoms": [0, 1, 2, 3, 4, 5, 6, 7, 8, 9, 10, 11, 12, 13, 14, 15, 16, 17, 18, 19, 20, 21, 22, 23, 24, 25, 26, 27, 28, 29, 30, 31, 32, 33, 34, 35, 36, 37, 38, 39], "kicked_atoms": [93, 92], "direction_of_the_kick": [0, 0, 1], "moves_of_over_0.2_Å_by_the_end_of_the_trial_at_1.106_eV": {"O 51": [0.14, 0.13, 0.25], "O 82": [-0.07, -0.15, 0.15], "O 87": [-0.19, 0.17, 0.1], "H 92": [0.28, 0.68, 3.02], "F 93": [0.52, 0.67, 3.61], "O 101": [-0.27, -0.04, 0.09], "H 112": [-0.25, 0.17, 0.07], "H 115": [0.13, 0.33, 0.57]}}, "run_times": ["r²SCAN relaxation in VASP (120 atoms): 548 s on 32 vCPUs (AMD EPYC).", "single point in VASP (r²SCAN), 7 runs (118 to 120 atoms): 70 to 280 s each on 32 vCPUs (AMD EPYC, Intel Xeon).", "single points of a free atom or molecule in VASP, in several spin states (r²SCAN), 4 runs (2 atoms): 36 to 53 s each on 16 vCPUs (AMD EPYC).", "a leg of a r²SCAN trajectory in VASP, 3 runs (120 atoms): 2,466 to 3,168 s each on 32 vCPUs (AMD EPYC).", "single points in VASP (r²SCAN, r²SCAN+rVV10, PBEsol, RPBE), 2 runs (118 to 120 atoms): 148 to 248 s each on 32 vCPUs (AMD EPYC).", "single points of a free atom or molecule in VASP, in several spin states (r²SCAN, r²SCAN+rVV10, PBEsol, RPBE) (2 atoms): 61 s on 16 vCPUs (Intel Xeon).", "r²SCAN single point in VASP, with Bader's charges by critic2 (120 atoms): 102 s on 32 vCPUs (AMD EPYC).", "single points in VASP (r²SCAN, HSE06), 2 runs (118 to 120 atoms): 421 to 449 s each on 32 vCPUs (AMD EPYC).", "single points of a free atom or molecule in VASP, in several spin states (r²SCAN, HSE06) (2 atoms): 46 s on 16 vCPUs (AMD EPYC)."]}